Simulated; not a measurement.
{"title": "On SnF₄(001), one Sn atom takes 1 I in exchange for the surface's halide", "sort": "ligand exchange", "process": "A model of a step in thermal atomic layer etching. Materials and reagents are varied systematically, so this pair needn't be a known or workable etch.", "surface": "SnF₄(001). The reacting atom is one of the top Sn atoms, chosen for its low coordination. It starts with 6 F as neighbours, of which 2 F are terminal.", "notation": "Each energy is that of its equation's right side less the left, so it's negative where energy is released. What isn't in square brackets is a gas.", "series": [{"series": "On fluorides and fluorinated surfaces, a metal atom takes 1 I in exchange for the surface's halide", "what_changes": "the surface", "here": "SnF₄(001)"}, {"series": "On SnF₄(001), one Sn atom takes 1 of an anionic ligand in exchange for the surface's halide", "what_changes": "the ligand", "here": "I"}, {"series": "On SnF₄(001), one Sn atom takes one I after another", "what_changes": "their number", "here": 1}], "method": {"slab": "The slab was cut from the crystal, at r²SCAN+rVV10's lattice, as a stoichiometric and nonpolar one whose ending the learned potential PET-MAD chose. Both its sides were relaxed in r²SCAN+rVV10 before its lowest atoms were held. For this record DFT relaxed all but the 40 held atoms of the slab's 150 (Sn₃₀F₁₂₀), in a periodic cell of 12.84 by 12.84 Å at 90° (1.65 nm²) that is 30 Å high.", "dft": "Plane-wave PAW DFT in our DFT code, with a cutoff of 570 eV (around which the plane waves fade out), the Γ point alone, Gaussian smearing of 0.02 eV and a dipole correction. Each gas is one molecule in a box, at the same cutoff. Structures were converged on r²SCAN+rVV10's own forces, to 0.03 eV/Å unless a doubt says otherwise, by our optimiser, in which a learned potential only chooses the next point. Each energy is then a single point with a search for lower electronic states, magnetic ones included. The values in HSE06-D3(BJ), rev-vdW-DF2, RPBE and ωB97M-V are such single points on r²SCAN+rVV10's structures, and not those methods' own minima or saddles. RPBE has no dispersion term, so can put a state that dispersion binds, as it does a large adsorbed molecule, far too high.", "search": "Each changed surface was searched with the potential PET-MAD-S 1.6, learned from r²SCAN without spin, with D3(BJ) added, in 240 to 480 relaxations from random starts, short hot dynamics, ligands placed anew and hops of anions. Only forms in which every ligand is whole and bonded to the reacting atom, and no other metal atom has moved by over 1.6 Å, were counted. Those counts include a deeper search, from new starts and with more moves of anions, for the surface without its Sn atom and 4 F. The vacancy was also searched without the limit on moves, which gained 0.1 eV at most. Molecules' shapes and spins were searched with the learned potential OrbMol-v2. DFT relaxed the lowest one or few of each, and its own lowest is given. A lower form may exist.", "crystal": "The bulk crystal is SnF₄ in the space group I4/mmm, relaxed in r²SCAN+rVV10, with a 6×6×7 mesh of k-points."}, "known_errors": ["This sort missed our check against the temperatures at which chlorosilanes and TiCl₄ begin to etch fluoride powders, which tests only an order. Over 17 cases, the energy of an atom's whole removal from one flat face in r²SCAN+rVV10 put 28 of 38 like pairs (74%) in the measured order, where the mark was 75% and chance gives 50%. Those cases rest on seven slabs, and no other ligand or sort of surface was tested.", "A search with twice the effort and another seed led DFT to a form of one of the changed surfaces over 0.1 eV lower in 11 of 46 repeated cases (by up to 1.33 eV). Those repeats were made without any deeper search. On halides, slabs with 1.5 to 2.1 times the atoms changed 12 cases' energies by 0.076 eV on average (2.1% of their mean size), and by at most 0.22. VASP, on the same structures and where it found the same total moments, changed 26 cases' energies by 0.035 eV on average (1.3% of their mean size), and by at most 0.18. A finer k-mesh changed 24 cases' energies by 0.007 eV on average (0.2% of their mean size), and by at most 0.08.", "With two or more ligands on the atom, one search alone can miss a far lower form. ", "Molecules and crystals passed our check of the changes between like cases, against measured or tabulated enthalpies, which include the vibrations that these energies lack. r²SCAN+rVV10's mean errors, with their shares of the enthalpies' mean size, were 0.17 eV (5%) for 19 sublimations of halides, 0.10 eV (9%) for 13 gaseous dimers and adducts, 0.31 eV (33%) for 9 gas reactions that each exchange two to four F for Cl (half of it from InF₃ alone) and 0.33 eV (35%) for 4 reactions that form gaseous acetylacetonates. In the first two groups its values mostly lie above the enthalpies. On r²SCAN+rVV10's structures the four shares were 4, 8, 50 and 52% in HSE06-D3(BJ); 11, 10, 39 and 46% in rev-vdW-DF2; 43, 42, 41 and 53% in RPBE; 4, 5, 35 and 24% in ωB97M-V.", "Energies are electronic ones, extrapolated to no smearing, with no zero-point, thermal or entropy terms and no spin–orbit coupling. They hold for this slab and coverage, and the slab's size wasn't varied for this case.", "These are differences between minima. No barrier was calculated, nor any decomposition of the ligands, and each gas is the one written molecule, though some would condense or form larger ones."], "values": [{"quantity": "energy to take up the last ligand from its acid", "definition": "[the starting surface] + HI → [the surface with 1 I on its Sn atom and 1 F fewer] + HF", "eV": {"r²SCAN+rVV10": -0.63, "HSE06-D3(BJ)": -0.85, "rev-vdW-DF2": -0.69, "RPBE": -0.47, "ωB97M-V": -0.71}, "agreement": "The 4 methods with dispersion agree on the sign, and span 0.22 eV, or 35% of r²SCAN+rVV10's value. RPBE, without dispersion, has the same sign as r²SCAN+rVV10."}, {"quantity": "energy for the atom to leave with its ligands", "definition": "[the surface with 1 I on its Sn atom and 1 F fewer] → [the surface without its Sn atom and 4 F] + SnF₃I", "eV": {"r²SCAN+rVV10": 4.44, "HSE06-D3(BJ)": 4.03, "rev-vdW-DF2": 3.21, "RPBE": 1.21, "ωB97M-V": 4.25}, "agreement": "The 4 methods with dispersion agree on the sign, and span 1.23 eV, or 28% of r²SCAN+rVV10's value. RPBE, without dispersion, has the same sign as r²SCAN+rVV10."}, {"quantity": "energy for the atom to leave as its plain halide", "definition": "[the starting surface] → [the surface without its Sn atom and 4 F] + SnF₄", "eV": {"r²SCAN+rVV10": 4.56, "HSE06-D3(BJ)": 4.04, "rev-vdW-DF2": 3.28, "RPBE": 1.47, "ωB97M-V": 4.3}, "agreement": "The 4 methods with dispersion agree on the sign, and span 1.28 eV, or 28% of r²SCAN+rVV10's value. RPBE, without dispersion, has the same sign as r²SCAN+rVV10."}, {"quantity": "energy of the whole removal from this site", "definition": "[the starting surface] + HI → [the surface without its Sn atom and 4 F] + SnF₃I + HF", "eV": {"r²SCAN+rVV10": 3.81, "HSE06-D3(BJ)": 3.18, "rev-vdW-DF2": 2.52, "RPBE": 0.74, "ωB97M-V": 3.54}, "agreement": "The 4 methods with dispersion agree on the sign, and span 1.29 eV, or 34% of r²SCAN+rVV10's value. RPBE, without dispersion, has the same sign as r²SCAN+rVV10."}, {"quantity": "energy of the whole removal from the bulk crystal", "definition": "[one Sn atom's share of the bulk crystal] + HI → SnF₃I + HF", "eV": {"r²SCAN+rVV10": 1.38, "HSE06-D3(BJ)": 0.88, "rev-vdW-DF2": 0.71, "RPBE": -0.44, "ωB97M-V": 1.2}, "agreement": "The 4 methods with dispersion agree on the sign, and span 0.67 eV, or 49% of r²SCAN+rVV10's value. RPBE, without dispersion, has the opposite sign to r²SCAN+rVV10."}, {"quantity": "energy to take up the last ligand from another reagent", "definition": "[the starting surface] + SiI₄ → [the surface with 1 I on its Sn atom and 1 F fewer] + SiFI₃", "eV": {"r²SCAN+rVV10": -1.2, "HSE06-D3(BJ)": -1.22, "rev-vdW-DF2": -1.19, "RPBE": -0.96, "ωB97M-V": -1.29}, "agreement": "The 4 methods with dispersion agree on the sign, and span 0.10 eV, or 8% of r²SCAN+rVV10's value. RPBE, without dispersion, has the same sign as r²SCAN+rVV10."}, {"quantity": "energy of the whole removal from this site by that reagent", "definition": "[the starting surface] + SiI₄ → [the surface without its Sn atom and 4 F] + SnF₃I + SiFI₃", "eV": {"r²SCAN+rVV10": 3.24, "HSE06-D3(BJ)": 2.81, "rev-vdW-DF2": 2.02, "RPBE": 0.25, "ωB97M-V": 2.96}, "agreement": "The 4 methods with dispersion agree on the sign, and span 1.22 eV, or 38% of r²SCAN+rVV10's value. RPBE, without dispersion, has the same sign as r²SCAN+rVV10."}], "states": {"about": "All of these are r²SCAN+rVV10's, unless a key names another method. An atom's number is its place in the cell, and a bonded neighbour is any atom within about 1.3 times the sum of the covalent radii. A slab's gap and edges are those of the whole thin slab at its k-points, surface states and underside included, so they aren't the material's own. Where a molecule has no bound empty level, its LUMO is a state of its box. The dipole is the whole cell's, and is positive where its positive end is on top. Numbers differ from state to state. Positions are those of the reacting atom, its ligands and their bonded neighbours, or of the atoms around a vacancy, with the vacuum along +z.", "each": [{"state": "the starting surface", "formula": "Sn₃₀F₁₂₀", "bonded_neighbours_Å": {"Sn13": "F79 1.87, F80 1.89, F78 2.03, F83 2.03, F117 2.03, F92 2.03"}, "bonds_that_tie_it_to_the_surface_Å": {"Sn13": [2.03, 2.03, 2.03, 2.03]}, "bader_charges_e": {"Sn13": 2.87}, "gap_eV": {"r²SCAN+rVV10": 4.47, "HSE06-D3(BJ)": 5.94}, "band_edges_from_the_vacuum_eV": {"r²SCAN+rVV10": {"highest_filled": -11.32, "lowest_empty": -6.85}, "HSE06-D3(BJ)": {"highest_filled": -12.55, "lowest_empty": -6.61}}, "dipole_e_Å": 0.0, "positions_Å": "Sn13 6.42 0.00 15.54; F78 7.06 1.93 15.56; F79 6.42 0.00 17.41; F80 6.42 0.00 13.65; F83 8.35 -0.64 15.56; F92 5.78 -1.93 15.56; F117 4.49 0.64 15.56"}, {"state": "the surface with 1 I on its Sn atom and 1 F fewer", "formula": "Sn₃₀IF₁₁₉", "other_starts_relaxed_by_dft_lie_higher_by_eV": [0.0], "bonded_neighbours_Å": {"Sn13": "F80 1.90, F78 2.06, F83 2.06, F116 2.06, F79 2.06, I150 2.62"}, "bonds_that_tie_it_to_the_surface_Å": {"Sn13": [2.06, 2.06, 2.06, 2.06]}, "ligands'_bonds_to_metal_atoms_Å": ["I: I150–Sn13 2.62"], "rise_from_its_starting_place_Å": 0.13, "bader_charges_e": {"Sn13": 2.47, "I150": -0.17}, "gap_eV": {"r²SCAN+rVV10": 2.07, "HSE06-D3(BJ)": 2.83}, "band_edges_from_the_vacuum_eV": {"r²SCAN+rVV10": {"highest_filled": -8.42, "lowest_empty": -6.35}, "HSE06-D3(BJ)": {"highest_filled": -8.92, "lowest_empty": -6.09}}, "dipole_e_Å": 0.46, "positions_Å": "Sn13 6.42 0.00 15.66; F78 7.07 1.96 15.53; F79 5.78 -1.96 15.52; F80 6.42 0.00 13.77; F83 8.38 -0.64 15.53; F116 4.47 0.65 15.52; I150 6.42 0.00 18.28"}, {"state": "HI", "formula": "HI", "bonded_neighbours_Å": {"H1": "I2 1.61"}, "bader_charges_e": {"H1": -0.06, "I2": 0.06}}, {"state": "HF", "formula": "HF", "bonded_neighbours_Å": {"H1": "F2 0.92"}, "bader_charges_e": {"H1": 0.72, "F2": -0.72}}, {"state": "the surface without its Sn atom and 4 F", "formula": "Sn₂₉F₁₁₆", "other_starts_relaxed_by_dft_lie_higher_by_eV": [0.0, 0.07, 0.16], "bonded_neighbours_Å": {"F82": "Sn4 1.90", "F78": "Sn21 1.90", "F77": "Sn10 1.86", "F79": "Sn20 1.90", "Sn21": "F113 1.88, F78 1.90, F114 1.92, F123 2.08, F112 2.10, F143 2.13", "Sn15": "F92 1.86, F93 1.88, F102 2.00, F124 2.01, F91 2.04", "Sn10": "F77 1.86, F70 1.88, F67 2.00, F68 2.01, F69 2.04", "Sn20": "F105 1.89, F79 1.90, F111 2.02, F75 2.03, F99 2.04, F110 2.04"}, "gap_eV": {"r²SCAN+rVV10": 3.42, "HSE06-D3(BJ)": 4.88}, "dipole_e_Å": 0.05, "positions_Å": "Sn10 7.72 16.62 15.20; Sn15 5.11 9.08 15.18; Sn20 5.14 15.41 11.73; Sn21 2.71 14.12 15.61; F77 7.22 15.30 16.40; F78 4.50 13.52 15.63; F79 5.30 15.49 13.62; F82 8.34 12.18 15.63"}, {"state": "SnF₃I", "formula": "SnIF₃", "bonded_neighbours_Å": {"Sn1": "F2 1.89, F4 1.89, F3 1.89, I5 2.61"}, "bader_charges_e": {"Sn1": 2.33, "F2": -0.69, "F3": -0.69, "F4": -0.69, "I5": -0.25}, "homo_lumo_gap_eV": {"r²SCAN+rVV10": 4.03, "HSE06-D3(BJ)": 4.8}, "positions_Å": "Sn1 7.97 8.18 7.78; F2 6.52 8.49 6.61; F3 8.25 9.82 8.68; F4 9.48 7.97 6.65; I5 7.60 6.16 9.40"}, {"state": "SnF₄", "formula": "SnF₄", "bonded_neighbours_Å": {"Sn1": "F5 1.88, F4 1.88, F2 1.88, F3 1.88"}, "bader_charges_e": {"Sn1": 2.72, "F5": -0.68}}, {"state": "SiI₄", "formula": "SiI₄", "bonded_neighbours_Å": {"Si1": "I5 2.44, I3 2.44, I2 2.44, I4 2.44"}, "bader_charges_e": {"Si1": 2.04, "I5": -0.51}}, {"state": "SiFI₃", "formula": "SiI₃F", "bonded_neighbours_Å": {"Si1": "F2 1.58, I5 2.42, I3 2.42, I4 2.42"}, "bader_charges_e": {"Si1": 2.5, "F2": -0.87, "I5": -0.54}}]}, "run_times": ["r²SCAN+rVV10 relaxation in our DFT code, with the learned potential PET-MAD choosing the steps, 12 runs (145 to 150 atoms): 55 to 278 s each on 16 vCPUs (AMD EPYC, Intel Xeon).", "r²SCAN+rVV10 single point in our DFT code, with a search for lower electronic states, 12 runs (145 to 150 atoms): 74 to 215 s each on 16 vCPUs (AMD EPYC, AMD EPYC 9755, Intel Xeon).", "search for low forms with the learned potential PET-MAD and D3(BJ), 5 runs (145 to 150 atoms): 1,946 to 8,498 s each on 16 vCPUs (AMD EPYC, Intel Xeon).", "search for low forms with the learned potential PET-MAD and D3(BJ) (150 atoms): 3,029 s on 32 vCPUs (AMD EPYC).", "rev-vdW-DF2 single point in our DFT code, with a search for lower electronic states, 4 runs (145 to 150 atoms): 54 to 308 s each on 16 vCPUs (AMD EPYC, Intel Xeon).", "RPBE single point in our DFT code, with a search for lower electronic states, 4 runs (145 to 150 atoms): 41 to 258 s each on 16 vCPUs (AMD EPYC, Intel Xeon).", "HSE06-D3(BJ) single point in our DFT code, with a search for lower electronic states, 2 runs (145 to 150 atoms): 19 to 20 s each on one H200.", "ωB97M-V single point in our DFT code, with a search for lower electronic states, 2 runs (145 to 150 atoms): 34 to 40 s each on one H200.", "HSE06-D3(BJ) single point in our DFT code, with a search for lower electronic states (150 atoms): 17 s on one H100.", "ωB97M-V single point in our DFT code, with a search for lower electronic states (150 atoms): 46 s on one H100.", "search for a molecule's low forms with the learned potential OrbMol-v2, 6 runs (2 to 5 atoms): 9 to 16 s each on 8 vCPUs (AMD EPYC).", "r²SCAN+rVV10 relaxation of a molecule in our DFT code, with the learned potential OrbMol-v2 choosing the steps, 6 runs (2 to 5 atoms): 12 to 45 s each on 16 vCPUs (AMD EPYC, Intel Xeon).", "r²SCAN+rVV10 single point of a molecule in our DFT code, with a search for lower electronic states, 6 runs (2 to 5 atoms): 32 to 56 s each on 8 vCPUs (AMD EPYC, AMD EPYC 9755).", "rev-vdW-DF2 single point of a molecule in our DFT code, with a search for lower electronic states, 6 runs (2 to 5 atoms): 18 to 49 s each on 8 vCPUs (AMD EPYC, Intel Xeon).", "RPBE single point of a molecule in our DFT code, with a search for lower electronic states, 6 runs (2 to 5 atoms): 9 to 27 s each on 8 vCPUs (AMD EPYC, Intel Xeon).", "HSE06-D3(BJ) single point of a molecule in our DFT code, with a search for lower electronic states, 2 runs (2 atoms): 19 to 23 s each on 8 vCPUs (AMD EPYC).", "ωB97M-V single point of a molecule in our DFT code, with a search for lower electronic states, 2 runs (2 atoms): 66 to 90 s each on 8 vCPUs (AMD EPYC).", "HSE06-D3(BJ) single point of a molecule in our DFT code, with a search for lower electronic states (5 atoms): 15 s on one H100.", "ωB97M-V single point of a molecule in our DFT code, with a search for lower electronic states (5 atoms): 13 s on one H100.", "HSE06-D3(BJ) single point of a molecule in our DFT code, with a search for lower electronic states, 3 runs (5 atoms): 10 to 17 s each on one H200.", "ωB97M-V single point of a molecule in our DFT code, with a search for lower electronic states, 3 runs (5 atoms): 13 to 20 s each on one H200.", "HSE06-D3(BJ) single point in our DFT code, with a search for lower electronic states (145 atoms): 587 s on 16 vCPUs (Intel Xeon 6975P-C).", "ωB97M-V single point in our DFT code, with a search for lower electronic states (145 atoms): 1,337 s on 16 vCPUs (AMD EPYC).", "r²SCAN+rVV10 single point of the bulk crystal in our DFT code, with a search for lower electronic states (5 atoms): 7 s on 16 vCPUs (AMD EPYC).", "rev-vdW-DF2 single point of the bulk crystal in our DFT code, with a search for lower electronic states (5 atoms): 5 s on 16 vCPUs (AMD EPYC).", "RPBE single point of the bulk crystal in our DFT code, with a search for lower electronic states (5 atoms): 6 s on 16 vCPUs (AMD EPYC).", "HSE06-D3(BJ) single point of the bulk crystal in our DFT code, with a search for lower electronic states (5 atoms): 16 s on one H200.", "ωB97M-V single point of the bulk crystal in our DFT code, with a search for lower electronic states (5 atoms): 18 s on one H100."]}